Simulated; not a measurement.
{"formula": "Cs3Sr2PaS6", "space_group": "C2/m", "property": "electric field gradients and quadrupole couplings", "method": {"name": "r²SCAN+rVV10", "program": "dft", "known_error": "In our tests on 74 crystals, 83 quadrupole couplings of various elements lay typically 10% from the measured ones, and within 25% four times in five, though small ones can be far off."}, "notes": ["The gradients are for atoms at rest. Vzz is the tensor's principal value of largest size. A coupling is the size of eQVzz/h, for the isotope's tabulated quadrupole moment Q (Stone, IAEA, INDC(NDS)-0833, 2021). A site's number counts its element's sites in the structure's order. The gradients are calculated with harder PAW data than usual, which can change the gradients at elements other than Pa by about a tenth.", "Spin–orbit coupling is left out, which can move the gradients at and beside Pa. In our tests it moved some heavy elements' by next to nothing, and Bi's in Bi₂Se₃ by over half.", "The remaining notes are on the crystal's structure and ground state.", "Few compounds of Pa have been made, so a missing competing phase is likelier than usual.", "The gap in r²SCAN+rVV10 is typically 20 to 30% too narrow, by our tests.", "With spin–orbit coupling a gap in r²SCAN+rVV10 is usually too narrow, so it needn't be nearer the real one than the gap without."], "caution": "Some of these results are doubtful; see the notes after them.", "values": {"sites": {"Cs1": {"Vzz_1e21_V_per_m2": -16.3, "asymmetry": 0.01, "isotope": "133Cs", "quadrupole_coupling_size_MHz": 1.35, "highest_NQR_line_MHz": 0.289}, "Cs2": {"Vzz_1e21_V_per_m2": -14.5, "asymmetry": 0.09, "isotope": "133Cs", "quadrupole_coupling_size_MHz": 1.2, "highest_NQR_line_MHz": 0.257}, "Sr": {"Vzz_1e21_V_per_m2": 3.33, "asymmetry": 0.18, "isotope": "87Sr", "quadrupole_coupling_size_MHz": 24.6, "highest_NQR_line_MHz": 4.08}, "Pa": {"Vzz_1e21_V_per_m2": 6.48, "asymmetry": 0.3, "Vzz_axis": "at 58° to its shortest bond (to S)"}, "S1": {"Vzz_1e21_V_per_m2": 0.34, "asymmetry": 0.12, "isotope": "33S", "quadrupole_coupling_size_MHz": 0.562, "highest_NQR_line_MHz": 0.282}, "S2": {"Vzz_1e21_V_per_m2": 0.3, "asymmetry": 0.86, "isotope": "33S", "quadrupole_coupling_size_MHz": 0.499, "highest_NQR_line_MHz": 0.279}}}, "structure": {"cell": {"a": 7.394, "b": 12.775, "c": 8.352, "beta": 107}, "sites": [["Cs", "2a", 0, 0, 0], ["Cs", "4g", 0, 0.3244, 0], ["Sr", "4h", 0, 0.1658, 0.5], ["Pa", "2d", 0, 0.5, 0.5], ["S", "4i", 0.2648, 0, 0.6915], ["S", "8j", 0.2124, 0.3498, 0.6869]], "relaxed_in": "r²SCAN+rVV10", "starting_structure": "a calculated one from the Alexandria database"}, "ground_state": {"method": "r²SCAN+rVV10", "program": "dft", "energy_above_hull_meV_per_atom": 0, "magnetic_order": "none"}, "notes_on_the_results": {"notes": ["Where the asymmetry is near 1, Vzz's sign and axis say little."]}, "run_times": {"this_property": ["r²SCAN+rVV10 single point with electric field gradients (12 atoms, 100 k-points, 800 eV cutoff): 75 s on 16 vCPUs (Intel Xeon)."]}}